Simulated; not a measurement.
{"series": "Al(CH3CH(CH2)CH3)(Me-amd)* → Al(Me-amd)* + CH3CH(CH2)CH3* (CH3CH(CH2)CH3 is isobutyl, C4H9) (Me-amd is N,N'-dimethylacetamidinate, C4H9N2), on the clean faces of conductors", "what_changes": "the face", "about": "These values are gathered from the members' own records, and the series may have further members that aren't given here. A pair of members is compared in the methods that have both. The methods disagree on it if two put it in opposite orders, each by more than any stated margin, and it's otherwise too close to tell if one is within that margin. Signs are counted likewise. A percentage is null where the mean size is within the margin. Agreement between methods doesn't show that they're right.", "quantities": [{"quantity": "the reaction's energy, in eV", "methods_and_checks": ["Plane-wave PAW DFT. rev-vdW-DF2 made the structures and vibrations, from starts that learned potentials proposed, and r²SCAN+rVV10, optB88-vdW and RPBE are single points on those structures. optB88-vdW is close kin to rev-vdW-DF2, so their agreement shows little, and RPBE has no dispersion, so it binds large fragments too weakly. A star marks what is adsorbed. Each fragment is alone in its cell on a clean face, where a film that grows is crowded and rough. Energies are electronic, with no zero-point energy unless they say so. Against 9 binding energies of H, O and small molecules on Ru, Rh and Ir, derived from measurements, the mean absolute error was 0.33 eV (29% of the mean size) in rev-vdW-DF2, 0.49 (43%) in r²SCAN+rVV10, 0.33 (29%) in optB88-vdW and 0.29 (25%) in RPBE. In rev-vdW-DF2, all of them were too strong. RPBE's error is mostly that of NH₃ and two alkanes, which it binds too weakly or not at all. In rev-vdW-DF2, 7 differences between them of over 0.2 eV (0.61 on average) were 25% off, and 100% had the right sign. So rev-vdW-DF2 missed our pass mark (0.2 eV and 25%, with differences under 50% off and 85% right in sign). Trends between faces are barely tested. No measured case had a halogen, a precursor or a large ligand, or was on Mo or a compound. In all 26 whole reactions that were checked against tabulated enthalpies (of metal halides, carbonyls and RuO₄), all four methods put the way from the gaseous precursor to the film too far uphill, by a mean 1.6 to 1.9 eV a molecule (47% to 57% of the mean size). Their spread doesn't show this error, and how it's shared among the steps is unknown."], "members": [{"member": "Al₃Sc(111)", "rev-vdW-DF2": 0.46, "r²SCAN+rVV10": 0.32, "optB88-vdW": 0.51, "RPBE": 0.43}, {"member": "CoAl(110)", "rev-vdW-DF2": -0.16, "r²SCAN+rVV10": -0.29, "optB88-vdW": -0.01, "RPBE": -0.45}, {"member": "IrAl(110)", "rev-vdW-DF2": -0.11, "r²SCAN+rVV10": -0.2, "optB88-vdW": 0.03, "RPBE": -0.62}, {"member": "NiAl(100)", "rev-vdW-DF2": -0.04, "r²SCAN+rVV10": 0.0, "optB88-vdW": -0.01, "RPBE": 0.14}, {"member": "NiAl(110)", "rev-vdW-DF2": 0.69, "r²SCAN+rVV10": 0.56, "optB88-vdW": 0.8, "RPBE": 0.38}, {"member": "Ni₂Al₃(10-11)", "rev-vdW-DF2": 0.22, "r²SCAN+rVV10": 0.26, "optB88-vdW": 0.28, "RPBE": 0.42}, {"member": "RhAl(110)", "rev-vdW-DF2": 0.15, "r²SCAN+rVV10": 0.11, "optB88-vdW": 0.27, "RPBE": -0.3}, {"member": "RuAl(100)", "rev-vdW-DF2": 0.35, "r²SCAN+rVV10": 0.56, "optB88-vdW": 0.37, "RPBE": 0.39}, {"member": "RuAl(110)", "rev-vdW-DF2": -0.07, "r²SCAN+rVV10": -0.17, "optB88-vdW": 0.11, "RPBE": -0.49}, {"member": "η₂-CuAl(001)", "rev-vdW-DF2": 0.6, "r²SCAN+rVV10": 0.82, "optB88-vdW": 0.6, "RPBE": 0.73}, {"member": "θ-CuAl₂(001)", "rev-vdW-DF2": 0.33, "r²SCAN+rVV10": 0.61, "optB88-vdW": 0.27, "RPBE": 0.23}, {"member": "θ-CuAl₂(101)", "rev-vdW-DF2": 0.17, "r²SCAN+rVV10": 0.01, "optB88-vdW": 0.26, "RPBE": 0.04}], "agreement": {"margin": 0.05, "all methods but RPBE": {"on_each_member's_sign": {"agree": 7, "disagree": 1, "too_close_to_tell": 4}, "on_each_pair's_order": {"agree": 48, "disagree": 4, "too_close_to_tell": 14}}, "all methods": {"on_each_member's_sign": {"agree": 6, "disagree": 2, "too_close_to_tell": 4}, "on_each_pair's_order": {"agree": 42, "disagree": 9, "too_close_to_tell": 15}}, "r²SCAN+rVV10 against rev-vdW-DF2": {"on_each_member's_sign": {"agree": 10, "disagree": 0, "too_close_to_tell": 2}, "on_each_pair's_order": {"agree": 54, "disagree": 3, "too_close_to_tell": 9}, "mean_difference": 0.0, "mean_absolute_difference_as_percent_of_the_mean_size": 47.2, "mean_absolute_difference_in_changes_between_members_as_percent_of_their_mean_size": 53.6}, "optB88-vdW against rev-vdW-DF2": {"on_each_member's_sign": {"agree": 8, "disagree": 1, "too_close_to_tell": 3}, "on_each_pair's_order": {"agree": 54, "disagree": 0, "too_close_to_tell": 12}, "mean_difference": 0.0742, "mean_absolute_difference_as_percent_of_the_mean_size": 30.1, "mean_absolute_difference_in_changes_between_members_as_percent_of_their_mean_size": 25.0}, "RPBE against rev-vdW-DF2": {"on_each_member's_sign": {"agree": 9, "disagree": 1, "too_close_to_tell": 2}, "on_each_pair's_order": {"agree": 49, "disagree": 4, "too_close_to_tell": 13}, "mean_difference": -0.141, "mean_absolute_difference_as_percent_of_the_mean_size": 83.3, "mean_absolute_difference_in_changes_between_members_as_percent_of_their_mean_size": 90.5}}}, {"quantity": "the barrier, as the rise from the reactants to the highest of them, the top and the products, in eV", "methods_and_checks": ["Plane-wave PAW DFT. rev-vdW-DF2 made the structures and vibrations, from starts that learned potentials proposed, and r²SCAN+rVV10, optB88-vdW and RPBE are single points on those structures. optB88-vdW is close kin to rev-vdW-DF2, so their agreement shows little, and RPBE has no dispersion, so it binds large fragments too weakly. A star marks what is adsorbed. Each fragment is alone in its cell on a clean face, where a film that grows is crowded and rough. Energies are electronic, with no zero-point energy unless they say so. Against 15 barriers of small molecules on Ru, Rh, Ir and NiAl, derived from measurements (three are those of functionals that match molecular beams, one of them RPBE), the mean absolute error was 0.41 eV (46% of the mean size) in rev-vdW-DF2, 0.50 (55%) in r²SCAN+rVV10, 0.35 (39%) in optB88-vdW and 0.16 (18%) in RPBE. On average rev-vdW-DF2 put the 7 from the gas 0.56 eV (77%) too low, the 5 splittings on the surface 0.29 eV (31%) too low and the 3 recombinations 0.28 eV (22%) too high. In rev-vdW-DF2, 29 differences between them of over 0.2 eV (0.87 on average) were 58% off, and 86% had the right sign. So rev-vdW-DF2 missed our pass mark (0.2 eV and 25%, with differences under 50% off and 85% right in sign). RPBE met it. Trends between faces are barely tested. No measured case had a halogen, a precursor or a large ligand, or was on Mo or a silicide. In all 26 whole reactions that were checked against tabulated enthalpies (of metal halides, carbonyls and RuO₄), all four methods put the way from the gaseous precursor to the film too far uphill, by a mean 1.6 to 1.9 eV a molecule (47% to 57% of the mean size). Their spread doesn't show this error, and how it's shared among the steps is unknown."], "members": [{"member": "Al₃Sc(111)", "rev-vdW-DF2": 1.24, "r²SCAN+rVV10": 1.24, "optB88-vdW": 1.26, "RPBE": 0.91}, {"member": "CoAl(110)", "rev-vdW-DF2": 0.25, "r²SCAN+rVV10": 0.16, "optB88-vdW": 0.36, "RPBE": 0.21}, {"member": "IrAl(110)", "r²SCAN+rVV10": 0.86, "optB88-vdW": 1.06, "RPBE": 0.8}, {"member": "NiAl(100)", "r²SCAN+rVV10": 1.77, "optB88-vdW": 1.66, "RPBE": 1.67}, {"member": "NiAl(110)", "rev-vdW-DF2": 0.86, "r²SCAN+rVV10": 0.8, "optB88-vdW": 0.92, "RPBE": 0.78}, {"member": "Ni₂Al₃(10-11)", "r²SCAN+rVV10": 1.8, "optB88-vdW": 1.73, "RPBE": 1.66}, {"member": "RhAl(110)", "rev-vdW-DF2": 0.59, "r²SCAN+rVV10": 0.55, "optB88-vdW": 0.7, "RPBE": 0.37}, {"member": "RuAl(100)", "rev-vdW-DF2": 1.17, "r²SCAN+rVV10": 1.14, "optB88-vdW": 1.34, "RPBE": 1.27}, {"member": "RuAl(110)", "rev-vdW-DF2": 0.36, "r²SCAN+rVV10": 0.36, "optB88-vdW": 0.39, "RPBE": 0.0}, {"member": "η₂-CuAl(001)", "r²SCAN+rVV10": 1.68, "optB88-vdW": 1.72, "RPBE": 0.93}, {"member": "θ-CuAl₂(001)", "rev-vdW-DF2": 0.73, "r²SCAN+rVV10": 0.83, "optB88-vdW": 0.77, "RPBE": 0.79}, {"member": "θ-CuAl₂(101)", "rev-vdW-DF2": 0.66, "r²SCAN+rVV10": 0.61, "optB88-vdW": 0.69, "RPBE": 0.45}]}]}